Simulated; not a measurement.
{"formula": "Ba3PbF8", "space_group": "I4/mmm", "property": "refractive index and optical absorption", "method": {"name": "r²SCAN with spin–orbit coupling, by independent particles, with the shift that would give HSE06's gap without the coupling, and without excitons, local fields or phonons", "program": "dft", "known_error": "In our tests it missed 15 measured gaps of compounds of Tl, Pb or Bi by 0.4 eV on average, mostly too low, and eight refractive indices were 4% too high."}, "notes": ["Each transition is smeared by 0.1 eV, which limits how well an onset is placed.", "In our tests on five halides of Tl or Pb, HSE06's gap with the coupling was 0.4 to 1.0 eV narrower than the measured one.", "The remaining notes are on the crystal's structure and ground state.", "Without spin–orbit coupling, the gap in r²SCAN of a halide of Tl or Pb is typically about 10% too narrow.", "With spin–orbit coupling a gap in r²SCAN is usually too narrow, so it needn't be nearer the real one than the gap without."], "values": {"refractive_index_at_long_wavelengths": 1.59, "electronic_permittivity": 2.53, "refractive_index_at_589_nm": 1.61, "birefringence_at_long_wavelengths": 0.0, "birefringence_at_589_nm": 0.0, "abbe_number": 54, "onset_of_direct_absorption_at_1_per_μm_eV": 6.42, "onset_above_band_gap_eV": 0.1, "onset_of_direct_absorption_at_10_per_μm_eV": 6.42, "direct_absorption_at_589_nm_per_μm": 0, "efficiency_of_an_ideal_solar_cell_0.5_μm_thick_by_direct_absorption_percent": 0.0}, "structure": {"cell": {"a": 6.127, "c": 12.241}, "sites": [["Ba", "2a", 0, 0, 0], ["Ba", "4d", 0, 0.5, 0.25], ["Pb", "2b", 0, 0, 0.5], ["F", "16m", 0.2444, 0.2444, 0.3775]], "relaxed_in": "r²SCAN", "starting_structure": "a calculated one, made by putting other elements into a structure from the Materials Project or the Crystallography Open Database and relaxing it with the learned potential PET-OMat"}, "ground_state": {"method": "r²SCAN", "program": "dft", "energy_above_hull_meV_per_atom": 5, "magnetic_order": "none"}, "notes_on_the_results": {"notes": ["Every transition is moved up by 0.98 eV, which without the coupling would make the least direct gap 7.16 eV, as in HSE06. The coupling narrows r²SCAN's least direct gap by 0.75 eV, to 5.43 eV, which the shift makes 6.42 eV. It narrows r²SCAN's band gap by 0.60 eV, and the same change turns the 6.91 eV in HSE06 into 6.32 eV.", "Up to 13 eV, the mean ε₂, smoothed by 0.1 eV, has peaks of 2.4 at 6.5 eV, 2.4 at 7.8 eV, 1.7 at 9.2 eV and 3.5 at 12.1 eV.", "Without the coupling, by the same functional and shift, absorption would reach 1 per μm at 7.16 eV, which is 0.25 eV above its band gap of 6.91 eV; the index at 589 nm would be 1.60; the Abbe number would be 59.3; a film's efficiency would be 0.0%."]}, "run_times": {"this_property": ["r²SCAN single point, 2 runs (12 atoms): 8 s (36 k-points) and 17 s (200 k-points) on 4 vCPUs (Intel Xeon).", "HSE06 single point with band energies (12 atoms, 3×3×3 k-mesh, bands at 6 k-points): 7 s on 16 vCPUs (AMD EPYC).", "r²SCAN+SOC single point with band energies (12 atoms, 36 k-points, with a search for the band edges over many further k-points): 7 s on 16 vCPUs (AMD EPYC).", "r²SCAN+SOC single point with independent-particle optics (12 atoms, 75 k-points, 9,375-point k-mesh for the optics, 228 bands): 9.2 min on 16 vCPUs (AMD EPYC).", "r²SCAN single point with independent-particle optics (12 atoms, 75 k-points, 9,375-point k-mesh for the optics, 114 bands): 50 s on 16 vCPUs (AMD EPYC).", "r²SCAN single point with independent-particle optics (12 atoms, 75 k-points, 114 bands, k·p interpolation between the k-points): 50 s on 4 vCPUs (Intel Xeon).", "Together these used 2.8 vCPU-hours."]}}